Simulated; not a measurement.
{"formula": "Na2ZnPH", "space_group": "P2_1/m", "property": "band gap", "method": {"name": "HSE06, without phonons or spin–orbit coupling, but for the values that name the coupling", "program": "dft", "known_error": "In our tests on 150 semiconductors to which it gave 1 to 4 eV, HSE06 missed the measured gap by 0.3 eV on average, and was up to about 1 eV too narrow in ionic ones."}, "notes": ["HSE06's band edges were sought on its k-mesh, at points where the ground state's bands lie at or near their edges, and where its own levels pointed to a narrower gap. So a place that symmetry doesn't fix is usually taken from those bands, and is only rough.", "Coordinates of k are in the reciprocal axes of the conventional cell."], "structure": {"cell": {"a": 6.254, "b": 4.001, "c": 7.098, "beta": 107.52}, "sites": [["Na", "2e", 0.1117, 0.25, 0.3771], ["Na", "2e", 0.2639, 0.25, 0.9544], ["Zn", "2e", 0.5717, 0.25, 0.668], ["P", "2e", 0.6369, 0.25, 0.3227], ["H", "2e", 0.8398, 0.25, 0.8301]], "relaxed_in": "r²SCAN", "starting_structure": "a calculated one from the Alexandria database"}, "values": {"band_gap_eV": 2.23, "gap_type": "indirect", "valence_top_at": "Γ", "conduction_bottom_at": "near k = (0, 0.45, 0)", "least_direct_gap_eV": 2.52, "least_direct_gap_at": "near k = (0.46, 0, 0.07)", "band_gap_with_spin_orbit_eV": 2.23}, "ground_state": {"method": "r²SCAN", "program": "dft", "energy_above_hull_meV_per_atom": 17, "band_gap_eV": 1.87, "magnetic_order": "none"}, "notes_on_the_results": {"notes": ["Spin–orbit coupling doesn't change the gap in r²SCAN on this structure, and so is taken not to change HSE06's."]}, "run_times": {"this_property": ["HSE06 single point with band energies (10 atoms, 54 k-points, bands at 8 k-points): 9 s on 16 vCPUs (Intel Xeon).", "r²SCAN+SOC single point with band energies (10 atoms, 54 k-points, with a search for the band edges over many further k-points): 8 s on 16 vCPUs (Intel Xeon).", "Together these used 4.5 vCPU-minutes.", "Of these, the runs added for a study of the band edges with spin–orbit coupling (methods run: r²SCAN+SOC) used 2.1 vCPU-minutes.", "A calculation may also rest on runs that weren't added for it."]}}